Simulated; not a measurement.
{"formula": "HfZr3Bi4", "space_group": "Pmmn", "property": "optical response and colour of a metal", "method": {"name": "r²SCAN+rVV10", "program": "dft", "known_error": "In our tests on 21 metals, its reflectance near 633 nm missed the measured one by 4 percentage points in the median, but by 19 to 28 in copper, TiN and AuAl₂, and in an earlier test by 38 in VN."}, "notes": ["The spectrum is that of independent particles, without local fields or spin–orbit coupling. The free electrons' damping isn't calculated, but taken as 0.1 eV. The transitions between bands are smeared by 0.1 eV, and their lifetimes, which would smooth peaks and dips, are left out.", "A reflectance is a flat surface's at normal incidence, and the colour is that of its mirror reflection in daylight. They and ε are means over polarisations. The film is free-standing and has that mean ε, and the sunlight is AM1.5G. The sphere is far smaller than the wavelength, and a value for a range is a mean over photon energy.", "The lowest plasmon is taken as the first energy at which ε₁ rises through zero with an ε₂ under 2, or under 5 if that zero is sharp. The strongest peak of energy loss can lie far higher. Over 8 eV ε₁ often grazes zero, so the plasmon can be many eV wide, and another zero could have counted. Its energy hasn't been tested against measurement."], "values": {"unscreened_plasma_energy_of_free_electrons_eV": 4.22, "least_unscreened_plasma_energy_over_polarisations_eV": 2.61, "polarisation_of_plasmon_and_onset": "along a", "lowest_plasmon_eV": 16.65, "interband_onset_eV": null, "reflectance_percent": {"450 nm": 51, "550 nm": 52, "633 nm": 52, "650 nm": 52}, "permittivity_at_633_nm": {"ε1": 8.8, "ε2": 24}, "interband_ε2": {"0.5 eV": 14, "0.75 eV": 25, "1 eV": 18, "1.25 eV": 15, "1.5 eV": 17, "2 eV": 23, "3 eV": 14, "5 eV": 11}, "colour_CIELAB": {"L*": 77, "a*": -1, "b*": 1, "C*": 1}, "sunlight_absorbed_by_an_opaque_piece_percent": 47, "daylight_through_a_10_nm_film_percent": 20, "width_of_hyperbolic_range_eV": 0.03, "absorption_of_a_small_sphere_in_water_um2_per_um3": {"400 to 700 nm": 13, "700 to 1350 nm": 5.5}, "mean_interband_ε2_from_800_to_2500_nm": 18}, "structure": {"origin_choice": 2, "cell": {"a": 5.606, "b": 11.211, "c": 6.434}, "sites": [["Hf", "2a", 0.25, 0.25, 0.1479], ["Zr", "2b", 0.25, 0.75, 0.1534], ["Zr", "4e", 0.25, 0.5002, 0.8478], ["Bi", "2a", 0.25, 0.25, 0.6796], ["Bi", "2b", 0.25, 0.75, 0.6811], ["Bi", "4e", 0.25, 0.0013, 0.3196]], "relaxed_in": "r²SCAN+rVV10", "starting_structure": "a calculated one from the Alexandria database"}, "ground_state": {"method": "r²SCAN+rVV10", "program": "dft", "energy_above_hull_meV_per_atom": 60, "magnetic_order": "none"}, "notes_on_the_results": {"notes": ["The free electrons' plasma energy is 4.22 eV (4.9 along a, 4.8 along b and 2.6 along c). The plasmon is given for light polarised along a, where the crystal conducts best. That polarisation's ε₁ first rises through zero at 1.31 eV, but with an ε₂ of 16 that is too damped to count as a plasmon. The lowest zero that is sharp, or has little loss, is the plasmon at 16.65 eV.", "Up to 8 eV, the mean ε₂ of the transitions between bands has local peaks of 25 at 0.8 eV and 23 at 2.0 eV. For light polarised along a, the ε₂ of the transitions between bands is already over 1 at 0.3 eV, the lowest energy that is looked at, so no onset is given. A clear window, in which it stays under 1 just above the plasmon, is looked for only where the plasmon lies under 5 eV.", "At 633 nm, depending on the polarisation, it reflects 51% along a, 51% along b and 54% along c, a contrast of 3 points.", "The absorption of a small sphere of it in water has no strong, clear peak between 0.5 and 5 eV, but rises to 47 μm² per μm³ by 5 eV. The sphere's plasmon needs ε₁ near −3.5 and a small ε₂.", "From 0.47 eV to 1.31 eV, ε₁ is negative for one polarisation and positive for another, and that is the widest of several such stretches. But to count as hyperbolic it has to be larger in size than ε₂ in both, and no such range is 0.05 eV wide. Within that stretch it comes nearest at 0.60 eV, where ε is −36 + 34i along a, −37 + 34i along b and 14 + 13i along c."]}, "run_times": {"this_property": ["r²SCAN+rVV10 single point with independent-particle optics (16 atoms, 144 k-points, 72-point k-mesh for the optics, 276 bands, k·p interpolation between the k-points): 58 s on 16 vCPUs (AMD EPYC)."]}}